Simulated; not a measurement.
{"formula": "V6O13", "space_group": "C2/m", "property": "Bader charges", "method": {"name": "r²SCAN+U (U = 1 eV on V), with Bader's analysis of the density", "program": "our DFT code", "known_error": "In our tests on over 100 crystals, our DFT code's and VASP's mean charges of an element differed by 0.01 e in the median, and by about 0.3 e at most, in perchlorates, where our DFT code's match a calculation with all the electrons."}, "notes": ["Sites are numbered by element in the order of the structure's list, and are given only where an element's atoms differ by 0.05 e or more.", "A Bader charge is not an oxidation state: in a salt it's usually smaller, and in an alloy it also counts how the atoms share the space.", "Our own script averages the atoms' charges, and gives any maximum of the density on a bond between two like atoms of a non-metal or metalloid to those atoms.", "Electrons between the atoms, as in an electride, count as an atom's unless the density has a maximum there.", "The remaining notes are on the crystal's structure and ground state.", "r²SCAN+U can choose the wrong magnetic order, or give one to a crystal that really has none.", "A U can give moments to a compound with one d electron that really has none, as it does the metal SrVO₃, and VO₂, whose ions really pair."], "caution": "The crystal's structure or ground state is in some doubt; see the notes after the results.", "structure": {"cell": {"a": 11.917, "b": 3.662, "c": 10.145, "beta": 100.83}, "sites": [["V", "4i", 0.0868, 0, 0.6386], ["V", "4i", 0.1474, 0, 0.0019], ["V", "4i", 0.2125, 0, 0.364], ["O", "2a", 0, 0, 0], ["O", "4i", 0.0607, 0, 0.4069], ["O", "4i", 0.1135, 0, 0.8033], ["O", "4i", 0.1772, 0, 0.1987], ["O", "4i", 0.2482, 0, 0.591], ["O", "4i", 0.3196, 0, 0.9991], ["O", "4i", 0.3806, 0, 0.3852]], "relaxed_in": "r²SCAN+U (U = 1 eV on V)", "starting_structure": "a measured one from the Crystallography Open Database"}, "values": {"mean_charges_e": {"V": 2.27, "O": -1.05}, "charges_of_unlike_sites_e": {"V1": 2.33, "V2": 2.26, "V3": 2.21, "O1": -0.93, "O2": -1.06, "O3": -0.91, "O4": -0.95, "O5": -1.2, "O6": -1.09, "O7": -1.11}, "mean_basin_volumes_Å3": {"V": 6.9, "O": 13.3}}, "ground_state": {"method": "r²SCAN+U", "program": "our DFT code", "energy_above_hull_meV_per_atom": 0, "magnetic_order": "ferromagnetic", "kind_of_order_is_decided_in_this_method": false}, "notes_on_the_results": {"notes": ["The remaining notes are on the crystal's structure and ground state.", "The magnetic order is undecided, since the lowest states are too close to rank with confidence.", "The crystal comes out as a metal with its U, which suits insulators: a U favours moments, and an order of charges or orbitals that would open a gap can be missed."]}, "run_times": {"this_property": ["Our DFT code, r²SCAN+U single point with Bader charges (19 atoms, 648 k-points, spin-polarised): 48 s on 16 vCPUs (AMD EPYC)."]}}